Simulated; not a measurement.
{"formula": "BaCe2FeS5", "space_group": "I4/mcm", "property": "relaxed structure and formation energy", "method": {"name": "r²SCAN", "program": "dft", "known_error": "On compounds other than oxides and halides in our tests, it missed measured formation enthalpies by 0.06 eV per atom and volumes by 1.6% on average."}, "notes": ["A learned potential took the relaxation's first steps, and DFT finished it. No distortion of lower symmetry was looked for, except any that an order of spins or orbitals brings, so the crystal may be unstable against one.", "The hull is built from a list of measured and predicted phases of these elements, in the same method. Most of those were relaxed by a learned potential and then loosely by DFT, which in a few left the potential's cell as it was.", "In our tests the cohesive energies of 22 transition metals missed by 0.4 eV per atom on average, and a compound carries its elements' errors in proportion.", "A label such as S1 counts that element's sites, in the structure's order.", "Our list of phases has no other structure of this formula, so none was compared.", "r²SCAN leaves the 4f electron of trivalent Ce at the Fermi level, which can make an insulator a metal. A partly filled 4f shell has several states in r²SCAN, and a calculation can end in one that is up to 0.1 eV per atom above the lowest.", "Beside the open 4f shell of trivalent Ce, Eu or Yb, the gap in r²SCAN usually opens at the 4f levels, and was 4 to 8 times too narrow in our tests on five oxides.", "r²SCAN can choose the wrong magnetic order, or give one to a crystal that really has none.", "The moment on Ce is the spin alone, without the orbital moment, which opposes the spin and is usually larger."], "caution": "Some of these results are doubtful; see the notes after them.", "values": {"formation_energy_eV_per_atom": -2.035, "energy_above_hull_meV_per_atom": 6, "cohesive_energy_eV_per_atom": 5.3, "band_gap_eV": 0.35, "gap_is_direct": false, "least_direct_gap_eV": 0.57, "density_g_per_cm3": 4.94, "volume_Å3_per_atom": 23.66, "magnetic_order": "ferromagnetic", "kind_of_order_is_decided_in_this_method": false, "net_moment_μB_per_formula_unit": 6.0, "dimensions_of_bonding": 3, "is_polar": false, "nearest_neighbours_Å": {"Fe–S": 2.27, "Ce–S": 2.81, "Ba–S": 3.39}, "neighbours": {"Ba": "10 S at 3.39 Å", "Ce": "8 S (2 at 2.81, 2 at 2.97 and 4 at 3.08 Å) and 1 Ce at 3.64 Å", "Fe": "4 S at 2.27 Å [FeS₄ tetrahedron, angles 95 to 117°]", "S1": "4 Ce at 2.97 Å and 2 Ba at 3.39 Å", "S2": "1 Fe at 2.27 Å, 3 Ce (1 at 2.81 and 2 at 3.08 Å) and 2 Ba at 3.39 Å"}, "shortest_distances_of_other_pairs_Å": {"Ce–Fe": 3.85, "Ba–Fe": 3.96}, "lowest_mixture_of_other_formulas": [{"formula": "BaCe2S4", "space_group": "Pnma", "share_of_atoms": 0.389, "formation_energy_eV_per_atom": -2.456, "structure_is_by_analogy": true}, {"formula": "BaFe2S3", "space_group": "Amm2", "share_of_atoms": 0.333, "formation_energy_eV_per_atom": -1.238, "structure_is_from": "the Materials Project"}, {"formula": "Ce2S3", "space_group": "Pnma", "share_of_atoms": 0.278, "formation_energy_eV_per_atom": -2.422, "structure_is_from": "the Materials Project"}], "energy_above_that_mixture_meV_per_atom": 6}, "structure": {"cell": {"a": 7.925, "c": 13.558}, "sites": [["Ba", "4a", 0, 0, 0.25], ["Ce", "8h", 0.1622, 0.6622, 0], ["Fe", "4b", 0, 0.5, 0.25], ["S", "4c", 0, 0, 0], ["S", "16l", 0.149, 0.649, 0.3638]], "relaxed_in": "r²SCAN", "before_relaxation": {"source": "a calculated one from the Materials Project", "space_group": "I4/mcm", "cell": {"a": 7.809, "c": 13.412}, "sites": [["Ba", "4a", 0, 0, 0.25], ["Ce", "8h", 0.1608, 0.6608, 0], ["Fe", "4b", 0, 0.5, 0.25], ["S", "4c", 0, 0, 0], ["S", "16l", 0.1495, 0.6495, 0.3651]]}}, "notes_on_the_results": {"notes": ["Through its 10 S, Ba shares faces with 8 Ce, edges with 4 Ba and 4 Fe, and corners with 2 Ba and 8 Ce. Through its 8 S, Ce shares faces with 4 Ba and 5 Ce, edges with 2 Fe, and corners with 4 Ba, 2 Ce and 2 Fe. Through its 4 S, Fe shares edges with 4 Ba and 4 Ce, and corners with 4 Ce.", "The formation energy is relative to bcc Ba, fcc Ce, ferromagnetic bcc Fe and orthorhombic S₈.", "The relaxed crystal is itself among the listed phases, one from the Materials Project, and the Materials Project or the COD lists a sample in its space group.", "The magnetic order is undecided, since an order that lay near or below parallel spins in rougher runs has no final run on this structure.", "A distortion to a lower symmetry shifts atoms by up to 0.05 Å, which is averaged out in the structure that is given. Before that averaging, half of Ce has 8 S at 2.79 to 3.14 Å, 1/4 has 8 S at 2.80 to 3.11 Å and 1/4 has 8 S at 2.79 to 3.12 Å; Fe has 4 S (1 at 2.24, 1 at 2.25 and 2 at 2.31 Å).", "The band gap runs from the top of the valence bands at a point near k = (0.08, 0.08, 0) in the majority spin to the bottom of the conduction bands at the zone-boundary point k = (0, 0, 1) in the other. The least direct gap within one spin lies at the zone-boundary point k = (0, 0, 1). Here k is in the reciprocal axes of the conventional cell."]}, "run_times": {"relaxation_and_ground_state": ["r²SCAN single point, 5 runs (18 atoms): from 45 s (75 k-points, light settings) to 2.0 min (75 k-points, spin-polarised, light settings) on 4 vCPUs (AMD EPYC), summing to 7.2 min.", "r²SCAN single point, 20 runs (spin-polarised): from 43 s (18 atoms, 128 k-points, light settings) to 13 min (18 atoms, 128 k-points) on 16 vCPUs (AMD EPYC), summing to 85 min.", "r²SCAN relaxation, 8 runs (spin-polarised): from 3.2 min (18 atoms, 5×5×5 k-mesh, 7 steps) to 14 min (18 atoms, 48 k-points, 9 steps) on 16 vCPUs (AMD EPYC), summing to 74 min.", "r²SCAN relaxation (18 atoms, 128 k-points, spin-polarised, 4 steps): 16 min on 32 vCPUs (AMD EPYC).", "r²SCAN relaxation, with its SCF unconverged (18 atoms, 128 k-points, spin-polarised): 8.2 min on 16 vCPUs (AMD EPYC).", "r²SCAN single point with band energies, 2 runs (18 atoms, 128 k-points, spin-polarised): 11 min (bands at 78 k-points) and 14 min (bands at 37 k-points) on 16 vCPUs (AMD EPYC).", "Together these used 60 vCPU-hours."]}}